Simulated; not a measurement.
{"formula": "V3B2", "space_group": "P4/mbm", "property": "optical response and colour of a metal", "method": {"name": "r²SCAN", "program": "dft", "known_error": "In our tests on 21 metals, its reflectance near 633 nm missed the measured one by 4 percentage points in the median, but by 19 to 28 in copper, TiN and AuAl₂, and in an earlier test by 38 in VN."}, "notes": ["The spectrum is that of independent particles, without local fields or spin–orbit coupling. The free electrons' damping isn't calculated, but taken as 0.1 eV. The transitions between bands are smeared by 0.1 eV, and their lifetimes, which would smooth peaks and dips, are left out.", "A reflectance is a flat surface's at normal incidence, and the colour is that of its mirror reflection in daylight. They and ε are means over polarisations. The film is free-standing and has that mean ε, and the sunlight is AM1.5G. The sphere is far smaller than the wavelength, and a value for a range is a mean over photon energy.", "The lowest plasmon is taken as the first energy at which ε₁ rises through zero with an ε₂ under 2, or under 5 if that zero is sharp. The strongest peak of energy loss can lie far higher. Over 8 eV ε₁ often grazes zero, so the plasmon can be many eV wide, and another zero could have counted. Its energy hasn't been tested against measurement."], "values": {"unscreened_plasma_energy_of_free_electrons_eV": 4.08, "least_unscreened_plasma_energy_over_polarisations_eV": 3.66, "polarisation_of_plasmon_and_onset": "along c", "lowest_plasmon_eV": 12.69, "interband_onset_eV": null, "reflectance_percent": {"450 nm": 51, "550 nm": 52, "633 nm": 55, "650 nm": 55}, "permittivity_at_633_nm": {"ε1": 2.7, "ε2": 24}, "interband_ε2": {"0.5 eV": 50, "0.75 eV": 48, "1 eV": 42, "1.25 eV": 34, "1.5 eV": 28, "2 eV": 23, "3 eV": 22, "5 eV": 12}, "colour_CIELAB": {"L*": 77, "a*": 2, "b*": 1, "C*": 2}, "sunlight_absorbed_by_an_opaque_piece_percent": 42, "daylight_through_a_10_nm_film_percent": 21, "width_of_hyperbolic_range_eV": 0.0, "absorption_of_a_small_sphere_in_water_um2_per_um3": {"400 to 700 nm": 11, "700 to 1350 nm": 4.4}, "mean_interband_ε2_from_800_to_2500_nm": 40}, "structure": {"cell": {"a": 5.701, "c": 3.007}, "sites": [["V", "2a", 0, 0, 0], ["V", "4h", 0.1783, 0.6783, 0.5], ["B", "4g", 0.3892, 0.8892, 0]], "relaxed_in": "r²SCAN", "starting_structure": "a measured one from the Crystallography Open Database"}, "ground_state": {"method": "r²SCAN", "program": "dft", "energy_above_hull_meV_per_atom": 0, "magnetic_order": "none"}, "notes_on_the_results": {"notes": ["The free electrons' plasma energy is 4.08 eV (3.7 across c and 4.8 along c). The plasmon is given for light polarised along c, where the crystal conducts best. That polarisation's ε₁ first rises through zero at 1.12 eV, but with an ε₂ of 22 that is too damped to count as a plasmon. The lowest zero that is sharp, or has little loss, is the plasmon at 12.69 eV.", "For light polarised along c, the ε₂ of the transitions between bands is already over 1 at 0.3 eV, the lowest energy that is looked at, so no onset is given. A clear window, in which it stays under 1 just above the plasmon, is looked for only where the plasmon lies under 5 eV.", "The absorption of a small sphere of it in water has no strong, clear peak between 0.5 and 5 eV, but rises to 45 μm² per μm³ by 5 eV. The sphere's plasmon needs ε₁ near −3.5 and a small ε₂.", "From 0.48 eV to 1.12 eV, ε₁ is negative for one polarisation and positive for another, and that is the widest of several such stretches. But to count as hyperbolic it has to be larger in size than ε₂ in both, and no such range is 0.05 eV wide. Within that stretch it comes nearest at 0.69 eV, where ε is 19 + 58i across c and −32 + 40i along c."]}, "run_times": {"this_property": ["r²SCAN single point with independent-particle optics (10 atoms, 576 k-points, 64 empty bands): 47 min on 4 vCPUs (Intel Xeon)."]}}